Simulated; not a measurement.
{"formula": "Li2Mn(AsO4)(CO3)", "space_group": "P2_1/m", "property": "relaxed structure and formation energy", "method": {"name": "r²SCAN+U (U = 1.7 eV on Mn)", "program": "dft", "known_error": "On oxides and halides with a U in our tests, it missed measured formation enthalpies by 0.03 eV per atom and volumes by 1% on average. Its competing phases and elements may have used any of our builds. Put on one zero, their energies agreed within 0.13 meV per atom in nine of ten, but about one magnetic run in fifty ended in another state."}, "notes": ["A learned potential took the relaxation's first steps, and DFT finished it. No distortion of lower symmetry was looked for, except any that an order of spins or orbitals brings, so the crystal may be unstable against one.", "The hull is built from a list of measured and predicted phases of these elements, in the same method. Most of those were relaxed by a learned potential and then loosely by DFT, which in a few left the potential's cell as it was.", "The energies of the metals with a U, and of O₂, F₂ and Cl₂, each have a shift that is fitted to measured formation enthalpies.", "A label such as O1 counts that element's sites, in the structure's order.", "Its gap is called direct or indirect in the zone of the magnetic cell, which is twice as large as the crystal's primitive cell and folds its bands.", "In our tests on oxides, the gap in r²SCAN with a U missed measured ones by 0.5 eV on average, and was about as often too wide as too narrow.", "r²SCAN+U can choose the wrong magnetic order, or give one to a crystal that really has none."], "caution": "Some of these results are doubtful; see the notes after them.", "structure": {"cell": {"a": 5.138, "b": 6.374, "c": 8.578, "beta": 91.87}, "sites": [["Li", "4f", 0.2078, 0.0222, 0.2951], ["Mn", "2e", 0.7739, 0.25, 0.1595], ["C", "2e", 0.7096, 0.25, 0.4529], ["As", "2e", 0.2982, 0.25, 0.9296], ["O", "2e", 0.185, 0.25, 0.1108], ["O", "2e", 0.4993, 0.25, 0.369], ["O", "2e", 0.6295, 0.25, 0.9507], ["O", "2e", 0.7231, 0.25, 0.5996], ["O", "2e", 0.9269, 0.25, 0.3734], ["O", "4f", 0.1965, 0.0461, 0.8199]], "relaxed_in": "r²SCAN+U (U = 1.7 eV on Mn)", "before_relaxation": {"source": "a calculated one from the Materials Project", "space_group": "P2_1/m", "cell": {"a": 5.251, "b": 6.492, "c": 8.734, "beta": 93.05}, "sites": [["Li", "4f", 0.2095, 0.0198, 0.293], ["Mn", "2e", 0.7763, 0.25, 0.1587], ["C", "2e", 0.7166, 0.25, 0.4495], ["As", "2e", 0.2915, 0.25, 0.9306], ["O", "2e", 0.1829, 0.25, 0.1117], ["O", "2e", 0.5091, 0.25, 0.3629], ["O", "2e", 0.623, 0.25, 0.9509], ["O", "2e", 0.729, 0.25, 0.595], ["O", "2e", 0.932, 0.25, 0.3735], ["O", "4f", 0.1866, 0.0467, 0.8195]]}}, "values": {"formation_energy_eV_per_atom": -1.864, "energy_above_hull_meV_per_atom": 39, "band_gap_eV": 1.44, "gap_is_direct": false, "least_direct_gap_eV": 1.59, "density_g_per_cm3": 3.17, "volume_Å3_per_atom": 11.7, "magnetic_order": "antiferromagnetic", "kind_of_order_is_decided_in_this_method": true, "net_moment_μB_per_formula_unit": 0.0, "dimensions_of_bonding": 3, "is_polar": false, "nearest_neighbours_Å": {"C–O": 1.26, "As–O": 1.68, "Mn–O": 1.9, "Li–O": 1.98}, "neighbours": {"Li": "5 O at 1.98 to 2.31 Å", "Mn": "6 O at 1.90 to 2.32 Å", "C": "3 O (1 at 1.26, 1 at 1.28 and 1 at 1.33 Å)", "As": "4 O (3 at 1.68 and 1 at 1.71 Å) [AsO₄ tetrahedron, angles 102 to 114°]", "O1": "1 As at 1.68 Å, 2 Li at 2.15 Å and 1 Mn at 2.17 Å", "O2": "1 C at 1.28 Å, 2 Li at 2.17 Å and 1 Mn at 2.32 Å", "O3": "1 As at 1.71 Å and 1 Mn at 1.92 Å (As–O–Mn 117°)", "O4": "1 C at 1.26 Å and 2 Li at 1.98 Å", "O5": "1 C at 1.33 Å, 1 Mn at 1.97 Å and 2 Li at 2.17 Å", "O6": "1 As at 1.68 Å, 1 Mn at 1.90 Å (As–O–Mn 134°) and 1 Li at 2.31 Å"}, "shortest_distances_of_other_pairs_Å": {"Mn–C": 2.55, "Li–Mn": 2.87, "Li–Li": 2.9}, "lowest_mixture_of_other_formulas": [{"formula": "LiMn(CO3)2", "space_group": "P-1", "share_of_atoms": 0.417, "formation_energy_eV_per_atom": -1.825, "structure_is_from": "the Materials Project"}, {"formula": "Li3AsO4", "space_group": "Pmn2_1", "share_of_atoms": 0.333, "formation_energy_eV_per_atom": -2.161, "structure_is_from": "the Materials Project"}, {"formula": "MnAsO4", "space_group": "P2_1/c", "share_of_atoms": 0.25, "formation_energy_eV_per_atom": -1.692, "structure_is_from": "the Materials Project"}], "energy_above_that_mixture_meV_per_atom": 39}, "notes_on_the_results": {"notes": ["Through its 5 O, Li shares faces with 1 Li and 1 Mn, and corners with 1 Li (Li–O–Li 122°), 1 Mn, 3 C and 2 As. Through its 6 O, Mn shares faces with 2 Li, an edge with 1 C, and corners with 2 Li and 4 As. Through its 3 O, C shares an edge with 1 Mn, and corners with 6 Li. Through its 4 O, As shares corners with 4 Li and 4 Mn.", "The formation energy is relative to bcc Li, Mn's fitted energy, graphite, black As (not its usual form) and O₂'s fitted energy.", "No other structure of this formula was found to lie lower.", "Occupations of the d shells' natural orbitals, out of 1 for each spin, with U = 1.7 eV on Mn: Mn, majority 1.00 × 2, 0.99, 0.98, 0.45 and minority 0.25, 0.14, 0.08, 0.07, 0.05.", "The electrons with a U may settle in several states, and this is the lowest that a search found in this cell."]}, "run_times": {"relaxation_and_ground_state": ["The learned potential PET-OMat, first guess at the structure, which DFT may not use (24 atoms): 13 s on 4 vCPUs (AMD EPYC).", "r²SCAN+U single point, 6 runs (24 atoms, spin-polarised): from 9 s (24 k-points, light settings) to 19 s (36 k-points) on 4 vCPUs (AMD EPYC), summing to 71 s.", "r²SCAN+U single point, 13 runs (spin-polarised): from 8 s (48 atoms, 12 k-points, light settings) to 34 s (48 atoms, 72 k-points) on 16 vCPUs (Intel Xeon), summing to 3.7 min.", "r²SCAN+U search for the lowest filling of the orbitals (24 atoms, 12 k-points, spin-polarised, light settings): 23 s on 4 vCPUs (AMD EPYC).", "r²SCAN+U search for the lowest filling of the orbitals (48 atoms, 9 k-points, spin-polarised, light settings): 16 s on 16 vCPUs (Intel Xeon).", "r²SCAN+U relaxation (24 atoms, 36 k-points, spin-polarised, 9 steps): 18 s on 16 vCPUs (Intel Xeon).", "r²SCAN+U single point with band energies, 2 runs (48 atoms, 72 k-points, spin-polarised): 55 s (bands at 22 k-points) and 65 s (bands at 55 k-points) on 16 vCPUs (Intel Xeon).", "Together these used 1.8 vCPU-hours."]}}